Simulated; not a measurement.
{"formula": "V4WMo", "space_group": "F-43m", "property": "Bader charges", "method": {"name": "r²SCAN, with Bader's analysis of the density", "program": "our DFT code", "known_error": "In our tests on over 100 crystals, our DFT code's and VASP's mean charges of an element differed by 0.01 e in the median, and by about 0.3 e at most, in perchlorates, where our DFT code's match a calculation with all the electrons."}, "notes": ["A Bader charge is not an oxidation state: in a salt it's usually smaller, and in an alloy it also counts how the atoms share the space.", "Our own script averages the atoms' charges, and gives any maximum of the density on a bond between two like atoms of a non-metal or metalloid to those atoms.", "Electrons between the atoms, as in an electride, count as an atom's unless the density has a maximum there.", "The values leave out spin–orbit coupling."], "structure": {"cell": {"a": 6.969}, "sites": [["V", "16e", 0.625, 0.625, 0.625], ["W", "4a", 0, 0, 0], ["Mo", "4c", 0.25, 0.25, 0.25]], "relaxed_in": "r²SCAN", "starting_structure": "a calculated one from the Alexandria database"}, "values": {"mean_charges_e": {"V": 0.22, "W": -0.7, "Mo": -0.19}, "mean_basin_volumes_Å3": {"V": 11.6, "W": 20.4, "Mo": 17.7}}, "ground_state": {"method": "r²SCAN", "program": "our DFT code", "energy_above_hull_meV_per_atom": 62, "magnetic_order": "none"}, "run_times": {"this_property": ["Our DFT code, r²SCAN single point with Bader charges (6 atoms, 1,024 k-points): 17 s on 4 vCPUs (AMD EPYC)."]}}